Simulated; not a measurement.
{"film": "amorphous Y₂Si₂O₇", "guest": "K", "method": "Plane-wave PAW DFT in our DFT code, at Γ, in fixed periodic cells with one added atom of the guest. Many starts were proposed by a learned potential, and r²SCAN found every structure here, with a cutoff of 330 eV, coarse grids and a held total spin. Energies are single points at those structures, with a free spin and the program's search for lower electronic states, in r²SCAN, r²SCAN+rVV10 and PBEsol at 570 eV, and in HSE06 and DD-PBE0 at 510 eV. (The cutoffs are smooth, and the program's warnings quote their upper ends, 10% higher.) Another method may prefer another site, spin or path than r²SCAN's. DD-PBE0 is PBE0 with 1/ε∞ of exact exchange, here 0.32. A full shell with a wide gap was tested for a magnetic state only in r²SCAN. There is no spin–orbit coupling, and no thermal or zero-point term. A cell's highest filled and lowest empty Kohn–Sham levels are given where they lie at the guest, shifted for its images, which can put them outside the gap.", "cells": "The film is modelled by 5 periodic cells, with no surface, which were chosen from 8 for a low energy and a wide gap. They were quenched from the melt, with springs to keep hot anions from pairing: 5 by the learned potential NEP89, under 1 GPa, at a median of about 9 K/ps. The learned potential PET-MAD-S 1.6 then annealed each briefly and kept whichever of 210 or more local disturbances lowered it, and r²SCAN+rVV10 relaxed it to zero stress. This record uses 2 of them.", "check_against_measurements": "We found no measured energy of solution or charge level to check these against. Ten ions' bonds in silica, two silicate glasses and As₂Se₃ were a mean of 3.7% from those in X-ray absorption, and mostly too long, which missed our mark of 3%. The measured ions have compensating charges nearby, which these lack, and six are in a glass of another composition.", "known_errors": "Cells scatter by a median 0.14 eV, and in 10 trials another seed's first search moved the stablest energy by a mean of 0.15 eV (each about 6% of a typical one), and at worst by 0.65 eV. In cells four times as large, 9 energies at charge +1 moved by a mean of 0.02 eV (about 1%), 16 at +2 by 0.10 eV (2%), and 10 at higher charges by 0.25 eV (5%), and at worst by 0.53 eV. About a tenth of charged sites have a potential that is centred away from the guest, and can be further off. VASP's r²SCAN, at the same structures, differed from 21 energies of solution by a mean of 0.04 eV (1.5%). A search twice as hard found a site over 0.1 eV lower for 16 of 81 charges, and ended that much higher for 3. Real films have rarer and deeper sites, and other defects, than a few small cells do, and their density may differ.", "film_alone": {"atoms_in_a_cell": {"O": 70, "Si": 20, "Y": 20}, "density_g_per_cm3": 4.04, "r²SCAN_permittivity_at_Γ_as_a_median_of_three_cells": {"static": 10.99, "optical": 3.09}, "gap_at_Γ_eV": {"r²SCAN": 4.9, "r²SCAN+rVV10": 4.79, "PBEsol": 4.26, "HSE06": 6.02, "DD-PBE0": 7.46}}, "definitions": "An energy of solution is that of moving one atom from its own crystal (bcc K, relaxed in each semilocal method on a dense mesh), or from the vacuum, to the lowest site found in a cell. Any electrons go to or from the middle of that method's gap. A real contact sets another Fermi level, and each eV higher adds the charge × 1 eV, so a negative energy needn't mean that the metal dissolves. A charge is the whole cell's, and needn't be the guest's oxidation state. Its images are corrected by Kumagai and Oba's scheme. Charges from 0 to +1 were tried. A learned potential relaxed over 100 starts in a cell, in its voids and its bonds, and at each charge r²SCAN relaxed the lowest few and some others. The guest replaces no atom, so a slow reaction with the film could end lower. A charge has values only if r²SCAN leaves no loose electron, hole or spin in the film in at least half of the cells, though the film's own bonds may take up or give a pair of electrons. A level under 0 or over the gap lies in a band. Two of the film's atoms count as bonded up to 0.33 Å over their covalent radii's sum, unless both are Si, Ge, B or P and they share two or more N, O or C neighbours. A bond is listed as broken or made only if their distance also changes by over 0.5 Å, and a metal's contacts with metals, Si or Ge aren't listed.", "stablest_charge_at_mid-gap": {"r²SCAN": "+1", "r²SCAN+rVV10": "+1", "PBEsol": "+1", "HSE06": "+1", "DD-PBE0": "+1"}, "its_mean_energy_of_solution_eV": {"from_its_crystal": {"r²SCAN": -2.03, "r²SCAN+rVV10": -2.3, "PBEsol": -1.9}, "from_the_free_atom": {"r²SCAN": -2.88, "r²SCAN+rVV10": -3.22, "PBEsol": -2.82, "HSE06": -2.81, "DD-PBE0": -3.0}}, "references'_moments_μB": {"the_free_atom": 1.0}, "methods_agree_on": {"the_sign_from_its_crystal": true, "the_sign_from_the_free_atom": true}, "by_charge": {"+1": {"mean_from_its_crystal_eV": {"r²SCAN": -2.03, "r²SCAN+rVV10": -2.3, "PBEsol": -1.9}, "mean_from_the_free_atom_eV": {"r²SCAN": -2.88, "r²SCAN+rVV10": -3.22, "PBEsol": -2.82, "HSE06": -2.81, "DD-PBE0": -3.0}, "r²SCAN_lowest_sites": {"cell 1": {"from_its_crystal_eV": -2.18, "charge_correction_in_that_eV": 0.18, "film's_bonds_changed": "none", "neighbours_Å": "O 2.46, O 2.75, O 2.85, O 3.00, O 3.01, O 3.04, O 3.04, O 3.06, Si 3.08, O 3.20", "guest's_Bader_charge_e": 0.86, "cell's_moment_μB": 0, "atoms_within_3.6_Å_of_the_guest_xyz": "O -1.68 1.80 -0.04; O 1.32 -0.94 -2.23; O 0.72 1.77 -2.12; O 2.61 1.28 0.73; O -1.38 -1.68 2.08; O 0.77 -0.35 2.91; O -1.62 0.17 -2.57; O 0.96 -2.61 1.28; Si 0.18 -1.80 2.50; O 0.59 2.92 1.17; O -2.98 -1.41 -0.82; O -1.94 1.22 2.51; Y 2.89 0.52 -1.78; Si -2.34 2.24 1.32; Si -2.47 -1.15 -2.32"}, "cell 2": {"from_its_crystal_eV": -1.88, "charge_correction_in_that_eV": 0.17, "film's_bonds_changed": {"broken": {"Y–O": 12, "Si–O": 2}, "made": {"Y–O": 12, "Si–O": 2}}, "neighbours_Å": "O 2.57, O 2.61, O 2.62, O 2.65, O 2.65, O 2.69, O 2.79, O 2.97", "guest's_Bader_charge_e": 0.84, "cell's_moment_μB": 0, "atoms_within_3.6_Å_of_the_guest_xyz": "O -1.67 -1.64 1.07; O 0.33 -1.83 -1.83; O -1.47 2.05 -0.71; O 1.12 -1.39 1.95; O 1.34 1.63 1.60; O 1.28 2.16 -0.98; O -2.17 -0.96 -1.47; O 2.58 -0.94 -1.14; Si -2.84 -1.17 0.11; Si 2.24 2.17 0.41; Si -0.19 2.92 -1.26; Si -1.19 -1.94 -2.45; Si 1.90 -1.96 -2.20; O -1.92 1.75 2.45; Y 3.16 -1.32 1.03; O -3.56 0.26 0.35"}}}}, "charges_with_no_value": {"0": "In r²SCAN an electron lies in the film, away from the guest, in most or all of the cells."}, "doubts": ["Some of these results are doubtful; see the notes after them."], "notes_on_the_results": {"doubts": ["At charge +1 in cell 2, the film ends 0.43 eV lower in r²SCAN once the guest is taken out again, and that gain isn't counted."]}, "run_times": ["the guest's starting places, by geometry alone, 2 runs: 18 s each on 4 vCPUs (Intel Xeon).", "relaxations with a learned potential, and not DFT, 8 runs (111 atoms): 7 to 42 s each on one shared H100.", "relaxations at each charge, in r²SCAN at the searches' cutoff, in our DFT code, 2 runs (111 atoms): 508 to 509 s each on 8 vCPUs (AMD EPYC 9755).", "single points in r²SCAN, then r²SCAN+rVV10, then PBEsol, with the search for lower states, in our DFT code, 4 runs (110 to 111 atoms): 103 to 230 s each on 8 vCPUs (AMD EPYC, Intel Xeon).", "single points in HSE06, then DD-PBE0, with the search for lower states, in our DFT code, 2 runs (110 atoms): 15 to 20 s each on one H200.", "single points in HSE06, then DD-PBE0, with the search for lower states, in our DFT code, 2 runs (111 atoms): 15 to 16 s each on one H100.", "relaxations of the film with the guest taken out, in r²SCAN at the searches' cutoff, in our DFT code, 2 runs (110 atoms): 66 to 102 s each on 4 vCPUs (AMD EPYC 9755, Intel Xeon).", "relaxations at each charge, in r²SCAN at the searches' cutoff, in our DFT code: 4 s on 4 vCPUs (Intel Xeon).", "single points in r²SCAN, with the search for lower states, in our DFT code (110 atoms): 126 s on 8 vCPUs (AMD EPYC).", "the free atom in r²SCAN, in our DFT code (1 atoms): 40 s on 8 vCPUs (AMD EPYC).", "the free atom in r²SCAN+rVV10, in our DFT code (1 atoms): 37 s on 8 vCPUs (AMD EPYC).", "the free atom in PBEsol, in our DFT code (1 atoms): 19 s on 8 vCPUs (AMD EPYC).", "the free atom in HSE06, in our DFT code (1 atoms): 25 s on 8 vCPUs (AMD EPYC).", "the free atom in DD-PBE0, in our DFT code (1 atoms): 46 s on 8 vCPUs (AMD EPYC).", "the guest's own crystal, relaxed in r²SCAN, in our DFT code (1 atoms): 12 s on 8 vCPUs (AMD EPYC).", "the guest's own crystal, relaxed in r²SCAN+rVV10, in our DFT code (1 atoms): 15 s on 8 vCPUs (AMD EPYC).", "the guest's own crystal, relaxed in PBEsol, in our DFT code (1 atoms): 11 s on 8 vCPUs (AMD EPYC)."]}